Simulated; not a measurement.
{"material": "amorphous In₃₈Al₂₉Sn₁₇Ga₁₆ oxide", "nominal_atomic_percent": {"Al": 11.22, "Ga": 6.19, "In": 14.7, "O": 61.32, "Sn": 6.58}, "how_its_cells_were_made": "The learned potential PET-MAD-S 1.6 cooled 6 melts of about 100 atoms (starting temperature 3200 to 3800 K) at 70 to 83 K/ps, with its pressure corrected to DFT's, to 45% of their starting temperature, and then to 300 K in a few ps. VASP, in r²SCAN+rVV10 without spin, then relaxed each glass's atoms and volume at 0 K. Springs kept the hot anions from pairing. So fast a quench leaves more disorder than a real glass has, and the composition may really crystallise or unmix.", "cell": "Number 6 of 6. One cell's values scatter about the glass's.", "atoms_in_the_cell": {"Al": 11, "Ga": 6, "In": 15, "O": 60, "Sn": 6}, "structure": {"method": "A learned potential's quench, last relaxed in r²SCAN+rVV10 by our DFT code.", "cubic_cell_side_angstrom": 10.623, "positions_angstrom": {"Al": [[8.39, 4.22, 2.01], [7.49, 8.11, 5.75], [5.48, 6.11, 3.89], [1.17, 6.88, 6.09], [3.35, 2.16, 6.91], [7.82, 0.52, 3.41], [7.03, 5.61, 6.54], [5.78, 3.0, 3.34], [5.94, 3.07, 8.33], [1.56, 0.76, 10.52], [9.65, 0.28, 8.49]], "Ga": [[10.08, 2.51, 9.84], [3.13, 8.33, 0.45], [5.03, 8.17, 7.23], [2.94, 1.46, 3.85], [0.87, 6.04, 9.87], [0.36, 1.48, 6.2]], "In": [[4.29, 0.37, 9.62], [7.98, 7.7, 2.74], [0.62, 4.24, 7.17], [7.08, 2.18, 0.25], [2.36, 3.53, 0.93], [6.23, 8.23, 10.47], [3.64, 5.38, 7.82], [9.78, 4.92, 4.39], [9.58, 8.0, 8.11], [2.96, 4.56, 4.22], [0.16, 1.72, 2.64], [2.05, 9.57, 7.75], [10.34, 9.7, 4.66], [6.64, 0.09, 7.51], [3.13, 8.46, 4.34]], "O": [[0.35, 10.29, 6.8], [8.76, 1.2, 9.95], [5.36, 6.33, 7.32], [9.7, 6.52, 9.57], [2.7, 8.02, 2.27], [0.98, 7.66, 7.7], [3.34, 8.36, 6.59], [4.73, 9.64, 0.79], [8.8, 8.3, 4.64], [0.95, 10.54, 1.31], [6.02, 1.39, 9.21], [5.77, 3.75, 10.08], [1.97, 4.95, 8.91], [7.14, 4.44, 7.96], [6.03, 6.68, 2.3], [1.12, 5.6, 3.69], [4.44, 7.04, 10.45], [2.56, 9.78, 9.82], [1.46, 7.54, 0.11], [1.07, 0.8, 4.42], [6.63, 3.85, 1.99], [4.31, 3.4, 7.73], [2.02, 2.86, 2.96], [10.09, 9.43, 9.58], [0.86, 5.14, 0.91], [10.19, 8.06, 2.22], [4.56, 1.85, 2.72], [7.93, 8.76, 0.89], [1.16, 8.17, 4.87], [7.02, 6.22, 10.42], [6.58, 2.06, 6.89], [5.51, 9.21, 8.75], [3.65, 0.54, 7.56], [6.15, 9.16, 6.15], [0.61, 2.38, 0.65], [2.29, 5.42, 6.19], [8.45, 9.77, 7.7], [3.77, 4.81, 1.66], [10.32, 5.9, 6.19], [5.13, 4.4, 4.15], [7.89, 4.41, 5.48], [9.39, 1.7, 7.33], [8.76, 5.75, 2.74], [6.67, 6.68, 5.03], [8.81, 0.6, 4.95], [3.06, 1.72, 0.02], [3.89, 6.59, 4.33], [3.5, 2.54, 5.21], [9.36, 0.06, 2.58], [6.73, 9.64, 3.45], [6.91, 0.88, 1.77], [9.34, 3.16, 2.98], [6.96, 1.99, 4.14], [10.29, 3.14, 5.48], [8.61, 3.78, 0.3], [0.57, 1.08, 9.1], [3.7, 10.34, 3.77], [7.93, 7.06, 7.18], [9.96, 4.01, 8.79], [1.65, 2.46, 7.12]], "Sn": [[5.44, 5.33, 0.77], [9.84, 9.56, 0.91], [8.23, 2.43, 5.76], [1.11, 6.79, 2.08], [8.34, 5.11, 9.41], [5.25, 10.58, 2.49]]}}, "density": {"method": "The volume that VASP's r²SCAN+rVV10 gave after the learned potential's quench.", "known_error": "It was 4% from the measured density (root mean square) in 45 oxide glasses and dense films.", "g_per_cm3": 5.69}, "thermal_conductivity": {"method": "Calculated by the harmonic theory of Allen and Feldman, in r²SCAN+rVV10 without spin, by our plane-wave PAW DFT code. That relaxed the cell's atoms again at its volume, to 0.003 eV/Å, and found its force constants by perturbation theory, at 500 eV and Γ. They were interpolated to 4×4×4 wavevectors, with the long-ranged forces of the Born charges. A mode's diffusivity sums its couplings to the others by the heat flux, and we gave that sum's delta function a Gaussian's standard deviation of 1.2 meV, which is four spacings of the lower half of the modes. The modes have Bose–Einstein statistics, and the structure is frozen at every temperature. Anharmonicity, the long free paths of sound waves, any electrons' heat and a film's interfaces are left out.", "known_error": "It usually reads low, and it failed its check on films. For about 55 bulk oxide glasses at room temperature, it gave a median 0.8 of the measured value, and 0.65 to 1.1 for eight in ten. About a quarter of those were measured as diffusivities, which we multiplied by our own heat capacities. For 19 oxide and nitride films the median was 0.8 too, but that range was 0.5 to 1.6, and it predicted the changes between one laboratory's films no better than assuming none. In–Zn and In–Ga–Zn oxides read 0.45 to 0.75, and no oxide of Hf or Zr could be checked. Other temperatures are nearly unchecked, and the cold values can be much lower still, as Si₃N₄'s was at 100 K.", "at_300_k_w_per_m_k": 0.793, "along_x_y_and_z_at_300_k_w_per_m_k": [0.79, 0.853, 0.736], "by_temperature_w_per_m_k": {"100 K": 0.416, "150 K": 0.562, "200 K": 0.666, "250 K": 0.74, "300 K": 0.793, "400 K": 0.86, "500 K": 0.897, "600 K": 0.919}}, "dielectric_response": {"method": "Perturbation theory in r²SCAN+rVV10 by our DFT code, on a shifted 2×2×2 mesh, with the ions' part from the harmonic modes at Γ. One soft mode can dominate that part in a cell.", "known_error": "These weren't themselves checked against measurements. In 356 oxide cells both constants were a median 2% above those of a method in VASP, whose static constant erred by about 25% against measured oxides. That one was 1.6 to 1.8 times too high for five of nine films with much La or Zr, and only 0.4 to 0.6 of the four highest measured constants, those of Nb₂O₅, SrTa₂O₆, LaLuO₃ and a bismuth borate.", "electronic_dielectric_constant": 3.84, "static_dielectric_constant": 13.1, "mean_born_charges_e": {"Al": 2.83, "Ga": 2.94, "In": 3.28, "O": -2.02, "Sn": 3.9}}, "run_times": ["r²SCAN+rVV10 relaxation, perturbation theory with a field and Allen–Feldman sums in our DFT code (98 atoms): 515 s on 16 vCPUs (AMD EPYC)."]}